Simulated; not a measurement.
{"series": "Atoms on a site of Se, beside a vacancy on a site of Se across the layer, in monolayer PtSe₂", "what_changes": "what is put in", "about": "These values are gathered from the members' own records, and the series may have further members that aren't given here. A pair of members is compared in the methods that have both. The methods disagree on it if two put it in opposite orders, each by more than any stated margin, and it's otherwise too close to tell if one is within that margin. Signs are counted likewise. A percentage is null where the mean size is within the margin. Agreement between methods doesn't show that they're right.", "quantities": [{"quantity": "the neutral defect's formation energy, with every element from its own phase, in eV", "methods_and_checks": ["Plane-wave DFT, of single defects or pairs in free-standing monolayers, in cells of 72 to 252 sites at Γ, with no spin–orbit coupling. Each charge's lowest shape and spin was searched for, and charged cells are corrected to a lone defect. HSE06, r²SCAN+rVV10 and rev-vdW-DF2 are relaxed on their own lattices. The screened hybrid, whose exact exchange follows the sheet's screening, is a single point on HSE06's structure. X_Y is X on a site of Y, v a vacancy, ad an adatom and i an interstitial. The levels missed their lab check, by about 15% of the gap against 12 that were measured on substrates, and ordered those no better than chance. HSE06's type of doping was right in 24 of 26 cases. No formation energy was checked against a measurement."], "members": [{"member": "v_Se–v_Se(across)", "note": "The defect overlaps its images, so this value depends on the cell's size. In r²SCAN+rVV10 it moves by +0.26 eV from Γ to the zone's boundary.", "HSE06": 4.62, "r²SCAN+rVV10": 4.58, "rev-vdW-DF2": 4.06}, {"member": "C_Se–v_Se(across)", "note": "The defect overlaps its images, so this value depends on the cell's size. In r²SCAN+rVV10 it moves by +0.27 eV from Γ to the zone's boundary.", "HSE06": 5.66, "r²SCAN+rVV10": 5.38, "rev-vdW-DF2": 4.9}, {"member": "N_Se–v_Se(across)", "note": "The defect overlaps its images, so this value depends on the cell's size. In r²SCAN+rVV10 it moves by +0.21 eV from Γ to the zone's boundary.", "HSE06": 5.53, "r²SCAN+rVV10": 5.04, "rev-vdW-DF2": 4.67}, {"member": "O_Se–v_Se(across)", "note": "The defect overlaps its images, so this value depends on the cell's size. In r²SCAN+rVV10 it moves by +0.18 eV from Γ to the zone's boundary.", "HSE06": 2.9, "r²SCAN+rVV10": 2.4, "rev-vdW-DF2": 2.02}, {"member": "F_Se–v_Se(across)", "note": "The defect overlaps its images, so this value depends on the cell's size. In r²SCAN+rVV10 it moves by +0.23 eV from Γ to the zone's boundary.", "HSE06": 1.65, "r²SCAN+rVV10": 1.35, "rev-vdW-DF2": 1.18}, {"member": "P_Se–v_Se(across)", "note": "The defect overlaps its images, so this value depends on the cell's size. In r²SCAN+rVV10 it moves by +0.19 eV from Γ to the zone's boundary.", "HSE06": 2.91, "r²SCAN+rVV10": 2.81, "rev-vdW-DF2": 2.5}, {"member": "S_Se–v_Se(across)", "note": "The defect overlaps its images, so this value depends on the cell's size. In r²SCAN+rVV10 it moves by +0.15 eV from Γ to the zone's boundary.", "HSE06": 2.14, "r²SCAN+rVV10": 2.03, "rev-vdW-DF2": 1.74}, {"member": "Cl_Se–v_Se(across)", "note": "The defect overlaps its images, so this value depends on the cell's size. In r²SCAN+rVV10 it moves by +0.17 eV from Γ to the zone's boundary.", "HSE06": 2.44, "r²SCAN+rVV10": 2.24, "rev-vdW-DF2": 2.07}, {"member": "Pt_Se–v_Se(across)", "note": "Its reservoir is a metal that HSE06 suits poorly. The defect overlaps its images, so this value depends on the cell's size. In r²SCAN+rVV10 it moves by +0.35 eV from Γ to the zone's boundary.", "HSE06": 4.29, "r²SCAN+rVV10": 4.53, "rev-vdW-DF2": 4.06}], "agreement": {"margin": 0.1, "all methods": {"on_each_member's_sign": {"agree": 9, "disagree": 0}, "on_each_pair's_order": {"agree": 33, "disagree": 0, "too_close_to_tell": 3}}, "r²SCAN+rVV10 against HSE06": {"on_each_member's_sign": {"agree": 9, "disagree": 0}, "on_each_pair's_order": {"agree": 34, "disagree": 0, "too_close_to_tell": 2}, "mean_difference": -0.198, "mean_absolute_difference_as_percent_of_the_mean_size": 7.0, "mean_absolute_difference_in_changes_between_members_as_percent_of_their_mean_size": 15.3}, "rev-vdW-DF2 against HSE06": {"on_each_member's_sign": {"agree": 9, "disagree": 0}, "on_each_pair's_order": {"agree": 33, "disagree": 0, "too_close_to_tell": 3}, "mean_difference": -0.549, "mean_absolute_difference_as_percent_of_the_mean_size": 15.4, "mean_absolute_difference_in_changes_between_members_as_percent_of_their_mean_size": 15.5}}}, {"quantity": "the (+1/0) level, in eV above the middle of each method's own gap", "methods_and_checks": ["Plane-wave DFT, of single defects or pairs in free-standing monolayers, in cells of 72 to 252 sites at Γ, with no spin–orbit coupling. Each charge's lowest shape and spin was searched for, and charged cells are corrected to a lone defect. HSE06, r²SCAN+rVV10 and rev-vdW-DF2 are relaxed on their own lattices. The screened hybrid, whose exact exchange follows the sheet's screening, is a single point on HSE06's structure. X_Y is X on a site of Y, v a vacancy, ad an adatom and i an interstitial. The levels missed their lab check, by about 15% of the gap against 12 that were measured on substrates, and ordered those no better than chance. HSE06's type of doping was right in 24 of 26 cases. No formation energy was checked against a measurement."], "members": [{"member": "v_Se–v_Se(across)", "note": "HSE06's gap is 1.98 eV.", "HSE06": -0.53, "screened hybrid": -0.51, "r²SCAN+rVV10": -0.58, "rev-vdW-DF2": -0.54}, {"member": "C_Se–v_Se(across)", "note": "HSE06's gap is 1.98 eV.", "HSE06": -0.91, "screened hybrid": -0.88, "r²SCAN+rVV10": -0.88, "rev-vdW-DF2": -0.8}, {"member": "N_Se–v_Se(across)", "note": "HSE06's gap is 1.98 eV.", "HSE06": -0.51, "screened hybrid": -0.48, "r²SCAN+rVV10": -0.48, "rev-vdW-DF2": -0.28}, {"member": "O_Se–v_Se(across)", "note": "HSE06's gap is 1.98 eV.", "HSE06": -0.56, "screened hybrid": -0.57, "r²SCAN+rVV10": -0.63, "rev-vdW-DF2": -0.59}, {"member": "F_Se–v_Se(across)", "note": "HSE06's gap is 1.98 eV.", "HSE06": -0.34, "screened hybrid": -0.27, "r²SCAN+rVV10": -0.27, "rev-vdW-DF2": -0.23}, {"member": "P_Se–v_Se(across)", "note": "HSE06's gap is 1.98 eV.", "HSE06": -0.46, "screened hybrid": -0.42, "r²SCAN+rVV10": -0.43, "rev-vdW-DF2": -0.33}, {"member": "S_Se–v_Se(across)", "note": "HSE06's gap is 1.98 eV.", "HSE06": -0.66, "screened hybrid": -0.66, "r²SCAN+rVV10": -0.72, "rev-vdW-DF2": -0.67}, {"member": "Cl_Se–v_Se(across)", "note": "HSE06's gap is 1.98 eV.", "HSE06": -0.37, "screened hybrid": -0.29, "r²SCAN+rVV10": -0.23, "rev-vdW-DF2": -0.13}, {"member": "Pt_Se–v_Se(across)", "note": "HSE06's gap is 1.98 eV.", "HSE06": -0.52, "screened hybrid": -0.51, "r²SCAN+rVV10": -0.57, "rev-vdW-DF2": -0.54}], "agreement": {"margin": 0.1, "all methods": {"on_each_member's_sign": {"agree": 9, "disagree": 0}, "on_each_pair's_order": {"agree": 21, "disagree": 0, "too_close_to_tell": 15}}, "screened hybrid against HSE06": {"on_each_member's_sign": {"agree": 9, "disagree": 0}, "on_each_pair's_order": {"agree": 23, "disagree": 0, "too_close_to_tell": 13}, "mean_difference": 0.03, "mean_absolute_difference_as_percent_of_the_mean_size": 6.0, "mean_absolute_difference_in_changes_between_members_as_percent_of_their_mean_size": 19.0}, "r²SCAN+rVV10 against HSE06": {"on_each_member's_sign": {"agree": 9, "disagree": 0}, "on_each_pair's_order": {"agree": 23, "disagree": 0, "too_close_to_tell": 13}, "mean_difference": 0.00778, "mean_absolute_difference_as_percent_of_the_mean_size": 10.9, "mean_absolute_difference_in_changes_between_members_as_percent_of_their_mean_size": 43.6}, "rev-vdW-DF2 against HSE06": {"on_each_member's_sign": {"agree": 9, "disagree": 0}, "on_each_pair's_order": {"agree": 21, "disagree": 0, "too_close_to_tell": 15}, "mean_difference": 0.0833, "mean_absolute_difference_as_percent_of_the_mean_size": 18.3, "mean_absolute_difference_in_changes_between_members_as_percent_of_their_mean_size": 66.2}}}, {"quantity": "the (0/-1) level, in eV above the middle of each method's own gap", "methods_and_checks": ["Plane-wave DFT, of single defects or pairs in free-standing monolayers, in cells of 72 to 252 sites at Γ, with no spin–orbit coupling. Each charge's lowest shape and spin was searched for, and charged cells are corrected to a lone defect. HSE06, r²SCAN+rVV10 and rev-vdW-DF2 are relaxed on their own lattices. The screened hybrid, whose exact exchange follows the sheet's screening, is a single point on HSE06's structure. X_Y is X on a site of Y, v a vacancy, ad an adatom and i an interstitial. The levels missed their lab check, by about 15% of the gap against 12 that were measured on substrates, and ordered those no better than chance. HSE06's type of doping was right in 24 of 26 cases. No formation energy was checked against a measurement."], "members": [{"member": "v_Se–v_Se(across)", "note": "HSE06's gap is 1.98 eV.", "HSE06": 0.36, "screened hybrid": 0.43, "r²SCAN+rVV10": 0.49, "rev-vdW-DF2": 0.55}, {"member": "C_Se–v_Se(across)", "note": "HSE06's gap is 1.98 eV.", "HSE06": 0.52, "screened hybrid": 0.56, "r²SCAN+rVV10": 0.58, "rev-vdW-DF2": 0.62}, {"member": "N_Se–v_Se(across)", "note": "HSE06's gap is 1.98 eV.", "HSE06": 0.52, "screened hybrid": 0.59, "r²SCAN+rVV10": 0.64, "rev-vdW-DF2": 0.67}, {"member": "O_Se–v_Se(across)", "note": "HSE06's gap is 1.98 eV.", "HSE06": 0.51, "screened hybrid": 0.6, "r²SCAN+rVV10": 0.67, "rev-vdW-DF2": 0.73}, {"member": "F_Se–v_Se(across)", "note": "HSE06's gap is 1.98 eV.", "HSE06": 0.37, "screened hybrid": 0.45, "r²SCAN+rVV10": 0.52, "rev-vdW-DF2": 0.62}, {"member": "P_Se–v_Se(across)", "note": "HSE06's gap is 1.98 eV.", "HSE06": 0.36, "screened hybrid": 0.43, "r²SCAN+rVV10": 0.4, "rev-vdW-DF2": 0.39}, {"member": "S_Se–v_Se(across)", "note": "HSE06's gap is 1.98 eV.", "HSE06": 0.53, "screened hybrid": 0.61, "r²SCAN+rVV10": 0.67, "rev-vdW-DF2": 0.73}, {"member": "Cl_Se–v_Se(across)", "note": "HSE06's gap is 1.98 eV.", "HSE06": 0.59, "screened hybrid": 0.64, "r²SCAN+rVV10": 0.64, "rev-vdW-DF2": 0.66}, {"member": "Pt_Se–v_Se(across)", "note": "HSE06's gap is 1.98 eV.", "HSE06": 0.42, "screened hybrid": 0.49, "r²SCAN+rVV10": 0.55, "rev-vdW-DF2": 0.63}], "agreement": {"margin": 0.1, "all methods": {"on_each_member's_sign": {"agree": 9, "disagree": 0}, "on_each_pair's_order": {"agree": 11, "disagree": 0, "too_close_to_tell": 25}}, "screened hybrid against HSE06": {"on_each_member's_sign": {"agree": 9, "disagree": 0}, "on_each_pair's_order": {"agree": 17, "disagree": 0, "too_close_to_tell": 19}, "mean_difference": 0.0689, "mean_absolute_difference_as_percent_of_the_mean_size": 14.8, "mean_absolute_difference_in_changes_between_members_as_percent_of_their_mean_size": 16.9}, "r²SCAN+rVV10 against HSE06": {"on_each_member's_sign": {"agree": 9, "disagree": 0}, "on_each_pair's_order": {"agree": 14, "disagree": 0, "too_close_to_tell": 22}, "mean_difference": 0.109, "mean_absolute_difference_as_percent_of_the_mean_size": 23.4, "mean_absolute_difference_in_changes_between_members_as_percent_of_their_mean_size": 51.9}, "rev-vdW-DF2 against HSE06": {"on_each_member's_sign": {"agree": 9, "disagree": 0}, "on_each_pair's_order": {"agree": 11, "disagree": 0, "too_close_to_tell": 25}, "mean_difference": 0.158, "mean_absolute_difference_as_percent_of_the_mean_size": 34.0, "mean_absolute_difference_in_changes_between_members_as_percent_of_their_mean_size": 87.4}}}]}